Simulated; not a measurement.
{"formula": "NiIr3", "space_group": "C2/m", "property": "magnetic moments under pressure", "method": {"name": "r²SCAN, from cells of slightly less and more volume with the shape and atoms relaxed, at 0 K", "program": "dft", "known_error": "In our tests of r²SCAN on three strongly magnetic metals, the net moment's fall with pressure was within 12% of the measured one in two of them, but three times too small in YFe₂, and in 29 crystals whose d ln m/d ln V was 1 or more, another meta-GGA found no magnetic order in half, and typically differed by a factor of two in the rest."}, "notes": ["The values leave out spin–orbit coupling.", "The remaining notes are on the crystal's structure and ground state.", "r²SCAN can give a metal moments that are too large, or that the real one lacks, and can choose the wrong order."], "structure": {"cell": {"a": 8.807, "b": 2.696, "c": 4.607, "beta": 100.17}, "sites": [["Ni", "2a", 0, 0, 0], ["Ir", "2d", 0, 0.5, 0.5], ["Ir", "4i", 0.2496, 0, 0.7536]], "relaxed_in": "r²SCAN", "starting_structure": "a calculated one from the Alexandria database"}, "values": {"log_moment_slope_with_log_volume": 4.36, "hydrostatic_bulk_modulus_GPa": 319}, "ground_state": {"method": "r²SCAN", "program": "dft", "energy_above_hull_meV_per_atom": 18, "magnetic_order": "ferromagnetic"}, "notes_on_the_results": {"notes": ["With 2% less and more volume (steps of 0.02 in ln V), and the shape and atoms relaxed, in the same magnetic order, the pressure changes by +6.69 and −6.06 GPa, which is a bulk modulus of 319 GPa. Each 1% of volume changes a by 0.33%, b by 0.30% and c by 0.34%, and the angles too.", "The integral of the spin density's size, which is 0.29 μB per atom, changes by −9.56% when squeezed and by +7.88% when stretched, so d ln m/d ln V is 4.36. The net moment changes by −0.096 and +0.078 μB per formula unit."]}, "run_times": {"this_property": ["r²SCAN relaxation in a fixed cell, 9 runs (4 atoms, 3,960 k-points, spin-polarised): from 35 s (3 steps) to 61 s (2 steps) on 16 vCPUs, summing to 7.4 min."]}}